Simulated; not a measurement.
{"formula": "YCo5P3", "space_group": "Cmcm", "property": "magnetic ground state among collinear orders", "method": {"name": "r²SCAN", "program": "dft", "known_error": "On metals of V to Ni other than oxides and halides in our tests, it told rightly whether a magnet has a net moment or is an antiferromagnet in 82 of 96, made strong magnets' net moments 14% too large on average, and gave moments to 13 of 22 that have no magnetic order. Its competing phases and elements may have used any of our builds. Put on one zero, their energies agreed within 0.13 meV per atom in nine of ten, but about one magnetic run in fifty ended in another state."}, "notes": ["The moments are spins alone, and a site's is that within a sphere whose radius is about 0.4 of its atom's shortest bond.", "A label such as Co1 counts that element's sites, in the structure's order.", "The polarisation is averaged over about 0.1 eV.", "Moments that are too large can reverse the polarisation's sign, as they do in iron.", "r²SCAN puts the magnetic metals Cr, Fe and Co too low in energy beside many of their compounds, so one that has been made can seem unstable, most of all where that element is among its competing phases.", "In our tests r²SCAN made most magnetic metals' net moments too large, a few by over half. A weak moment can be several times too large, and even a large one may not be real."], "caution": "Some of these results are doubtful; see the notes after them.", "values": {"magnetic_order": "ferromagnetic", "kind_of_order_is_decided_in_this_method": true, "net_moment_μB_per_formula_unit": 3.06, "magnetisation_T": 0.31, "site_moments_μB": {"Y": -0.06, "Co1": 0.51, "Co2": 0.6, "Co3": 0.89}, "spin_polarisation_at_fermi_level_percent": 35, "list_of_orders": [{"order": "parallel spins", "energy_meV_per_magnetic_atom": 0}, {"order": "spins opposed in none of the Co3–Co3 pairs at 2.29 Å, none of the Co1–Co3 pairs at 2.50 Å, none of the Co2–Co3 pairs at 2.61 Å, all of the Co2–Co2 pairs at 2.64 Å and none of the Co3–Co3 pairs at 3.50 Å", "energy_meV_per_magnetic_atom": 10.2}, {"order": "spins opposed in none of the Co3–Co3 pairs at 2.29 Å, half of the Co1–Co3 pairs at 2.50 Å, half of the Co2–Co3 pairs at 2.61 Å, half of the Co2–Co2 pairs at 2.64 Å and all of the Co3–Co3 pairs at 3.50 Å", "energy_meV_per_magnetic_atom": 12.9}, {"order": "spins opposed in all of the Co3–Co3 pairs at 2.29 Å, none of the Co2–Co3 pairs at 2.61 Å, none of the Co2–Co2 pairs at 2.64 Å and none of the Co3–Co3 pairs at 3.50 Å (0.4 μB on only 4/5 of the Co)", "energy_meV_per_magnetic_atom": 36}]}, "structure": {"cell": {"a": 3.559, "b": 11.356, "c": 11.197}, "sites": [["Y", "4c", 0, 0.1606, 0.25], ["Co", "4a", 0, 0, 0], ["Co", "8f", 0, 0.1985, 0.5698], ["Co", "8f", 0, 0.4504, 0.1478], ["P", "4c", 0, 0.8795, 0.25], ["P", "8f", 0, 0.3821, 0.5391]], "relaxed_in": "r²SCAN", "starting_structure": "a calculated one from the Alexandria database"}, "ground_state": {"method": "r²SCAN", "program": "dft", "energy_above_hull_meV_per_atom": 70}, "notes_on_the_results": {"notes": ["By their coarse meshes of k-points, the list's energies can be several meV off.", "The crystal lies 70 meV per atom above another structure of this formula, one from the Materials Project in space group Pnma.", "This is the lowest state found from 27 collinear starts. The list's distances and energies, per Co, are from rougher runs with fewer k-points, on the structure relaxed from parallel spins. With the two compared states relaxed and with the full k-points, the best other state (spins opposed in half of the Co2–Co2 pairs at 2.64 Å) lies 9.1 meV per Co higher. The list leaves out further states, from +14.8 up.", "The best other state, which lay at +36 meV per Co in the rougher runs, has relaxed into a structure that differs from the ground state's by a strain of up to 1.0% and shifts of up to 0.10 Å. A start with parallel spins that is relaxed from there reaches no clearly lower form."]}}